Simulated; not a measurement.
{"formula": "GdAgP4O12", "space_group": "P2_1/c", "property": "effective masses", "method": {"name": "r²SCAN without spin–orbit coupling or phonons, as the bare bands' conductivity masses, averaged over each edge's carriers at 300 K", "program": "The DFT code and BoltzTraP2 26.3.1"}, "notes": ["A carrier's mass is the harmonic mean over directions.", "The distance to the next band is the least at one k-point, among the states within 0.1 eV of the edge.", "A density-of-states mass is that of one band with both spins which would hold as many carriers.", "Spin–orbit coupling on its heavy atoms can change the masses markedly.", "The moments are held in their order, which a real crystal may have lost at 300 K. Another order, even of nearly the same energy, can halve or double a heavy mass.", "Values are capped at 50 mₑ. A heavier mass is only rough, and the interpolation's noise can make it far too light.", "Coordinates of k are in the reciprocal axes of the conventional cell.", "The remaining notes are on the crystal's structure and ground state.", "The gap in r²SCAN is typically 20 to 30% too narrow, by our tests.", "r²SCAN can choose the wrong magnetic order, or give one to a crystal that really has none."], "caution": "Some of these results are doubtful; see the notes after them.", "values": {"electron_mass_mₑ": "over 50", "electron_masses_by_direction_mₑ": {"at 23° from the normal to the bc plane": "over 50", "at 3° from [10−1]": "over 50", "along b": "over 50"}, "electron_density_of_states_mass_mₑ": 47, "effective_density_of_conduction_states_at_300_K_per_cm3": 8.2e+21, "conduction_bottom_at": "zone-boundary point k = (0.5, 0, 0)", "distance_to_the_next_conduction_band_of_its_spin_eV": 0.0, "distance_to_the_conduction_bottom_of_the_other_spin_eV": 0.35, "hole_mass_mₑ": 47, "hole_masses_by_direction_mₑ": {"at 5° from c": 26, "along b": "over 50", "at 5° from the normal to the bc plane": "over 50"}, "hole_density_of_states_mass_mₑ": 19, "effective_density_of_valence_states_at_300_K_per_cm3": 2.1e+21, "valence_top_at": "zone-boundary point k = (0, 0.5, 0)", "distance_to_the_next_valence_band_of_its_spin_eV": 0.0, "distance_to_the_valence_top_of_the_other_spin_eV": 0.0}, "structure": {"cell": {"a": 7.245, "b": 13.103, "c": 12.149, "beta": 126.02}, "sites": [["Ag", "4e", 0.0646, 0.2249, 0.0655], ["Gd", "4e", 0.4646, 0.2175, 0.9772], ["P", "4e", 0.0066, 0.6008, 0.2532], ["P", "4e", 0.1119, 0.6146, 0.7373], ["P", "4e", 0.345, 0.6275, 0.1964], ["P", "4e", 0.4377, 0.0902, 0.702], ["O", "4e", 0.0773, 0.5136, 0.7948], ["O", "4e", 0.096, 0.6237, 0.1631], ["O", "4e", 0.1015, 0.1448, 0.896], ["O", "4e", 0.1937, 0.6066, 0.4021], ["O", "4e", 0.2005, 0.1657, 0.3], ["O", "4e", 0.2178, 0.6903, 0.8496], ["O", "4e", 0.2899, 0.5802, 0.707], ["O", "4e", 0.3334, 0.7106, 0.1086], ["O", "4e", 0.3527, 0.1615, 0.5856], ["O", "4e", 0.3579, 0.5216, 0.1363], ["O", "4e", 0.3718, 0.1091, 0.7955], ["O", "4e", 0.4785, 0.1319, 0.1539]], "relaxed_in": "r²SCAN", "starting_structure": "a calculated one from the Materials Project"}, "ground_state": {"method": "r²SCAN", "program": "dft", "energy_above_hull_meV_per_atom": 0, "magnetic_order": "ferromagnetic", "kind_of_order_is_decided_in_this_method": false}, "notes_on_the_results": {"notes": ["The conduction band comes within 0.02 eV of its bottom at a point near k = (0.04, 0, −0.12) too.", "Electrons, whose edge lies at the zone-boundary point k = (0.5, 0, 0): 1300 mₑ at 23° from the normal to the bc plane, 3100 at 3° from [10−1] and 3300 along b, with a harmonic mean of 2200. Their band comes within 0.02 eV of that edge at a point near k = (0.04, 0, −0.12), where the gap counts as direct. Their density-of-states mass, that of one band with both spins which would hold as many carriers as all their valleys do, is 47.4 mₑ. Two bands of one spin meet at the edge, to within 5 meV. The other spin's edge lies about 0.35 eV higher.", "The valence band comes within 0.02 eV of its top at a point near k = (0.04, 0, −0.12) too.", "Holes, whose edge lies at the zone-boundary point k = (0, 0.5, 0): 25.7 mₑ at 5° from c, 62 along b and 120 at 5° from the normal to the bc plane, with a harmonic mean of 47.2. Their band comes within 0.02 eV of that edge at a point near k = (0.04, 0, −0.12), where the gap counts as direct. Their density-of-states mass, that of one band with both spins which would hold as many carriers as all their valleys do, is 19.2 mₑ. Two bands of one spin meet at the edge, to within 5 meV. The other spin's edge lies at about the same level.", "HSE06 puts the conduction bottom in the other spin, so the electrons' masses may differ from these.", "The conduction bottom is probably gadolinium's empty 4f level, as it chiefly was in 161 of the 162 similar crystals with such heavy electrons whose edges we analysed. The electrons' masses then depend strongly on where that level falls, and in one repeat a second code's was nearly three times as heavy.", "The remaining notes are on the crystal's structure and ground state.", "The magnetic order is undecided, since the lowest states are too close to rank with confidence."], "on_the_method": {"known_error": "We have no test on magnets or on bands as narrow as its electrons' and holes', whose masses depend strongly on the functional, and whose real carriers often hop as small polarons."}}, "run_times": {"this_property": ["r²SCAN single point with band energies, 9 runs (72 atoms, 54 k-points, spin-polarised): from 82 s (bands at 26 k-points) to 8.5 min (bands at 108 k-points) on 16 vCPUs, summing to 41 min.", "BoltzTraP2, band interpolation and Boltzmann transport (72 atoms, 50 bands, 114 irreducible k-points): 8 s on 4 vCPUs (AMD EPYC).", "Together these used 11 vCPU-hours."]}}